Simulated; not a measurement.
{"formula": "La4ReBr5", "space_group": "C2/m", "property": "band gap", "method": {"name": "HSE06, without phonons or spin–orbit coupling, but for the values that name the coupling", "program": "dft", "known_error": "In our tests HSE06 closed several narrow gaps, of up to 0.3 eV, and an optical one of 0.75 eV. A zero can also be false where the real crystal has a lower symmetry."}, "notes": ["The calculation keeps the crystal's symmetry, so it could miss a gap that needs orbitals or charges to order, or atoms to pair.", "The change that spin–orbit coupling makes to the gap is from HSE06 made self-consistent with it.", "A gap that the coupling opens usually lies between inverted bands.", "Coordinates of k are in the reciprocal axes of the conventional cell."], "structure": {"cell": {"a": 18.656, "b": 4.293, "c": 9.002, "beta": 108.35}, "sites": [["La", "4i", 0.1483, 0, 0.0771], ["La", "4i", 0.4898, 0, 0.7636], ["Re", "2a", 0, 0, 0], ["Br", "2c", 0, 0, 0.5], ["Br", "4i", 0.3181, 0, 0.6655], ["Br", "4i", 0.3347, 0, 0.1631]], "relaxed_in": "r²SCAN+rVV10", "starting_structure": "a calculated one from the Alexandria database"}, "values": {"band_gap_eV": 0.0, "band_gap_with_spin_orbit_eV": 0.23, "gap_type_with_spin_orbit": "direct", "valence_top_with_spin_orbit_at": "near k = (0.79, 0.48, −0.47)", "conduction_bottom_with_spin_orbit_at": "near k = (0.79, 0.48, −0.47)", "least_direct_gap_with_spin_orbit_eV": 0.23}, "ground_state": {"method": "r²SCAN+rVV10", "program": "dft", "energy_above_hull_meV_per_atom": 49, "band_gap_eV": 0.0, "band_gap_with_spin_orbit_eV": 0.0, "magnetic_order": "none"}, "notes_on_the_results": {"notes": ["The bands touch, cross or nearly do, so any gap is under 0.05 eV.", "The band edges aren't followed once the gap has closed, so how far the bands overlap or have crossed is unknown.", "The remaining notes are on the crystal's structure and ground state.", "Spin–orbit coupling takes the ground state's density of states at the Fermi level from 0.48 to 0.35 per eV per atom."]}, "run_times": {"this_property": ["HSE06 single point with band energies (10 atoms, 60 k-points, bands at 9 k-points): 25 s on 16 vCPUs (AMD EPYC).", "HSE06 single point (10 atoms, 60 k-points): 19 s on 16 vCPUs (AMD EPYC).", "r²SCAN+SOC single point with band energies (10 atoms, 96 k-points, with a search for the band edges over many further k-points): 53 s on 16 vCPUs (AMD EPYC).", "HSE06+SOC single point with band energies, 3 runs (10 atoms, 60 k-points): from 3.0 min (bands at 4 k-points) to 3.3 min (bands at 14 k-points) on 32 vCPUs (AMD EPYC), summing to 9.5 min.", "r²SCAN single point (10 atoms, 24 k-points): 9 s on 4 vCPUs (AMD EPYC).", "r²SCAN single point (10 atoms, 288 k-points): 12 s on 16 vCPUs (AMD EPYC).", "r²SCAN single point with band energies (10 atoms, 160 k-points, bands at 204 k-points): 10 s on 16 vCPUs (AMD EPYC).", "Together these used 5.6 vCPU-hours."]}}